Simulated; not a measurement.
{"formula": "Ba2MgGe2O7", "space_group": "P-42_1m", "property": "elastic stiffness", "method": {"name": "r²SCAN, from the stresses under strains of about 1% with the atoms relaxed, at 0 K", "program": "dft", "known_error": "In our tests of r²SCAN on semiconductors and insulators without moments, the bulk modulus was typically 6% from the measured one (167 crystals), and the shear modulus 4%, mostly too high (57)."}, "notes": ["The constants are the independent ones, in Voigt's notation, with x along a and y in the plane of a and b.", "The first three moduli are a polycrystal's, as Hill's means of Reuss's and Voigt's bounds, and they give the sound speeds and the Debye temperature. The hydrostatic bulk modulus is a single crystal's, in the limit of zero pressure. The minimum conductivity is Cahill's estimate of what vibrations alone would carry in the same solid fully disordered, at high temperature, and isn't the crystal's.", "An elastically stable crystal can still have unstable vibrations.", "The remaining notes are on the crystal's structure and ground state.", "The gap in r²SCAN is typically 20 to 30% too narrow, by our tests."], "values": {"bulk_modulus_GPa": 80.9, "shear_modulus_GPa": 36.8, "young_modulus_GPa": 96.0, "poisson_ratio": 0.3, "elastically_stable": true, "elastic_constants_GPa": {"C11": 130, "C12": 59.8, "C13": 56.1, "C33": 124, "C44": 35.4, "C66": 43.2}, "density_g_per_cm3": 4.72, "hydrostatic_bulk_modulus_GPa": 80.8, "bulk_modulus_bounds_GPa": [80.8, 80.9], "shear_modulus_bounds_GPa": [36.7, 37.0], "universal_anisotropy_index": 0.03, "bulk_over_shear_modulus": 2.2, "young_moduli_along_x_y_z_GPa": [93.7, 93.7, 90.6], "linear_compressibilities_along_x_y_z_per_TPa": [3.92, 3.92, 4.53], "longitudinal_sound_speed_km_per_s": 5.25, "transverse_sound_speed_km_per_s": 2.79, "mean_sound_speed_km_per_s": 3.12, "debye_temperature_K": 366, "minimum_lattice_thermal_conductivity_W_per_m_K": 0.94}, "structure": {"cell": {"a": 8.388, "c": 5.562}, "sites": [["Ba", "4e", 0.1651, 0.6651, 0.4911], ["Mg", "2a", 0, 0, 0], ["Ge", "4e", 0.3589, 0.8589, 0.0421], ["O", "2c", 0, 0.5, 0.8394], ["O", "4e", 0.3612, 0.8612, 0.7315], ["O", "8f", 0.0792, 0.1829, 0.8142]], "relaxed_in": "r²SCAN", "starting_structure": "a calculated one from the Materials Project"}, "ground_state": {"method": "r²SCAN", "program": "dft", "energy_above_hull_meV_per_atom": 0, "magnetic_order": "none"}, "run_times": {"this_property": ["r²SCAN relaxation in a fixed cell for the elastic constants, 5 runs (24 atoms, 54 k-points): from 13 s (2 steps) to 38 s (5 steps) on 16 vCPUs (AMD EPYC), summing to 2.5 min."]}}